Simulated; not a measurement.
{"formula": "C22H16Cl4CuS18", "space_group": "P-1", "property": "band gap", "method": {"name": "HSE06, without phonons or spin–orbit coupling", "program": "dft", "known_error": "In our tests on 44 magnetic insulators of 3d metals, HSE06 missed the measured gap, mostly an edge of absorption, by 0.7 eV on average, and was usually too wide."}, "notes": ["Coordinates of k are in the reciprocal axes of the conventional cell.", "The remaining notes are on the crystal's structure and ground state.", "r²SCAN binds monovalent Cu in halides too weakly against divalent Cu and the metal, by 0.3 to 0.5 eV for each Cu atom in our tests against measurement. So it makes the real CuCl, CuBr and CuI unstable, and halides with less Cu too stable.", "r²SCAN+rVV10 can choose the wrong magnetic order, or give one to a crystal that really has none."], "caution": "The crystal's structure or ground state is in some doubt; see the notes after the results.", "values": {"band_gap_eV": 0.83, "gap_type": "direct", "valence_top_at": "zone-boundary point k = (0, 0.5, 0.5)", "conduction_bottom_at": "zone-boundary point k = (0, 0.5, 0.5)", "least_direct_gap_eV": 0.83, "sizes_of_the_largest_moments_within_atomic_spheres_μB": {"Cu": 0.63}}, "structure": {"cell": {"a": 7.72, "b": 9.305, "c": 13.94, "alpha": 71.65, "beta": 84.93, "gamma": 69.81}, "sites": [["Cu", "1a", 0, 0, 0], ["C", "2i", 0.0095, 0.9983, 0.362], ["C", "2i", 0.0421, 0.4676, 0.1258], ["C", "2i", 0.1395, 0.8789, 0.4322], ["C", "2i", 0.141, 0.7421, 0.7812], ["C", "2i", 0.2691, 0.8195, 0.7574], ["C", "2i", 0.3303, 0.6211, 0.5678], ["C", "2i", 0.3439, 0.2189, 0.775], ["C", "2i", 0.3723, 0.473, 0.6449], ["C", "2i", 0.4192, 0.7685, 0.9422], ["C", "2i", 0.4481, 0.7134, 0.5381], ["C", "2i", 0.4866, 0.7814, 0.2103], ["H", "2i", 0.0222, 0.5881, 0.0744], ["H", "2i", 0.0848, 0.4626, 0.1996], ["H", "2i", 0.1419, 0.3761, 0.0968], ["H", "2i", 0.2781, 0.1345, 0.8189], ["H", "2i", 0.32, 0.7081, 0.9754], ["H", "2i", 0.3661, 0.8945, 0.9392], ["H", "2i", 0.386, 0.8737, 0.154], ["H", "2i", 0.4531, 0.2896, 0.0127], ["S", "2i", 0.0654, 0.1621, 0.2861], ["S", "2i", 0.1127, 0.7018, 0.507], ["S", "2i", 0.1807, 0.556, 0.8699], ["S", "2i", 0.2068, 0.9993, 0.66], ["S", "2i", 0.2123, 0.3773, 0.6797], ["S", "2i", 0.3407, 0.329, 0.4183], ["S", "2i", 0.3485, 0.8989, 0.447], ["S", "2i", 0.4228, 0.6227, 0.2863], ["S", "2i", 0.4845, 0.7472, 0.8174], ["Cl", "2i", 0.0577, 0.8318, 0.1603], ["Cl", "2i", 0.1858, 0.128, 0.0284]], "relaxed_in": "r²SCAN+rVV10", "starting_structure": "a measured one from the Crystallography Open Database"}, "ground_state": {"method": "r²SCAN+rVV10", "program": "dft", "energy_above_hull_meV_per_atom": 200, "band_gap_eV": 0.62, "magnetic_order": "ferromagnetic", "kind_of_order_is_decided_in_this_method": false}, "notes_on_the_results": {"notes": ["Both edges belong to the majority spin.", "The valence bands are as high at the zone-boundary point k = (0.5, 0, 0), to within 0.01 eV.", "The remaining notes are on the crystal's structure and ground state.", "The magnetic order is undecided, since the lowest states are too close to rank with confidence. The spins lie 7.7 Å or more apart and hardly couple, so they would be paramagnetic at all but the lowest temperatures."]}, "run_times": {"this_property": ["HSE06 single point with band energies, 2 runs (61 atoms, 8 k-points, bands at 6 k-points, spin-polarised): 84 s to 2.1 min each on 32 vCPUs (Intel Xeon).", "PBEsol+U single point, 2 runs (61 atoms, 4 k-points, spin-polarised): 44 to 56 s each on 4 vCPUs (Intel Xeon).", "PBEsol+U search for the lowest filling of the orbitals (61 atoms, 4 k-points, spin-polarised, light settings): 57 s on 4 vCPUs (Intel Xeon).", "Together these used 2.1 vCPU-hours."]}}